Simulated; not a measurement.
{"formula": "Fe3(PO4)4", "space_group": "P2_1/c", "property": "orbital make-up of the electronic states", "method": {"name": "r²SCAN+U (U = 2.5 eV on Fe), with Löwdin's projections of the states", "program": "our DFT code", "known_error": "In our tests on eleven compounds of Cr to Ni, VASP's U, which acts on other orbitals than our DFT code's, gave the d states 1 to 9 points more of the valence edge, in one made the lowest empty state another band's, and moved the d states' centre up by up to 0.4 eV and the anion's p down by up to 0.6 in the five where those were compared, while another choice of orbitals often changes a share by 10 to 60% of itself."}, "notes": ["Our DFT code projects the states on free atoms' orbitals, made orthogonal by Löwdin's method, and our own script averages over energy, so counts and shares are approximate.", "A shell's centre is the mean energy of the middle 80% of its filled states, over all its element's atoms, and its marks are the means around their 10% and 90% points. Its count includes its share of the bonds, so a formally empty shell has one too.", "What a shell has below the lowest energy that is counted, as in the 2s bands of N, O and F, is left out, so its count can be short.", "Energies are from the Fermi level, and states are counted down to −12 eV. A shell may have gaps between its marks, so its centre is a mean and needn't be a level. Weight in a distant band can pull a mark far out, and the centre too.", "The U lowers the filled states of the shell that it acts on and raises the empty ones, so these figures depend on its size.", "Densities of states are of both spins, and are converged to about 5%, except beside narrow peaks and in dips. Those at the Fermi level are averaged over about 0.1 eV, so beside a steep edge they take in its tail.", "The rest of the states lies in shells that aren't named, such as most elements' outer s, or in no orbital, as between the atoms. Most metals' empty p shells aren't projected on, so their neighbours' counts and shares take in part of that weight.", "The remaining notes are on the crystal's structure and ground state.", "r²SCAN+U can choose the wrong magnetic order, or give one to a crystal that really has none."], "caution": "The crystal's structure or ground state is in some doubt; see the notes after the results.", "values": {"filled_shells": {"Fe 3d": {"electrons_per_atom": 5.6, "centre_eV": -5.87, "lower_mark_eV": -7.9, "upper_mark_eV": -2.1}, "P 3p": {"electrons_per_atom": 1.0, "centre_eV": -5.06, "lower_mark_eV": -7.1, "upper_mark_eV": -2.4}, "O 2p": {"electrons_per_atom": 5.0, "centre_eV": -2.97, "lower_mark_eV": -6.9, "upper_mark_eV": -0.6}}, "states_at_the_fermi_level_per_eV_per_atom": 0.23, "mean_states_per_eV_per_atom_in_ranges_from_the_fermi_level": {"−1.5 to 0 eV": 0.7, "−0.3 to 0 eV": 0.33, "0 to 0.3 eV": 0.28, "0 to 1.5 eV": 0.087}, "shares_at_the_fermi_level_percent": {"O 2p": 91, "Fe 3d": 7, "the rest": 2}, "states_at_the_fermi_level_per_eV_per_atom_of_its_element": {"Fe 3d": 0.12, "P 3p": 0.004, "O 2p": 0.31}}, "structure": {"cell": {"a": 7.757, "b": 4.935, "c": 15.79, "beta": 110.32}, "sites": [["Fe", "2a", 0, 0, 0], ["Fe", "4e", 0.3365, 0.17, 0.2983], ["P", "4e", 0.0128, 0.5059, 0.1428], ["P", "4e", 0.4336, 0.1323, 0.117], ["O", "4e", 0.0517, 0.6908, 0.9359], ["O", "4e", 0.0447, 0.7894, 0.1125], ["O", "4e", 0.1274, 0.0038, 0.3086], ["O", "4e", 0.2043, 0.0615, 0.7127], ["O", "4e", 0.258, 0.1026, 0.0353], ["O", "4e", 0.4067, 0.022, 0.2036], ["O", "4e", 0.4132, 0.053, 0.8908], ["O", "4e", 0.5128, 0.5679, 0.8786]], "relaxed_in": "r²SCAN+U (U = 2.5 eV on Fe)", "starting_structure": "a calculated one from the Alexandria database"}, "ground_state": {"method": "r²SCAN+U", "program": "our DFT code", "energy_above_hull_meV_per_atom": 148, "magnetic_order": "ferromagnetic"}, "notes_on_the_results": {"notes": ["Within 1.5 eV of the Fermi level the density of states, per eV and atom and averaged over about 0.1 eV, is highest (0.91) at −0.60 eV. Within 1.5 eV of the Fermi level it is lowest (0.000) at +1.45 eV.", "The remaining notes are on the crystal's structure and ground state.", "The electrons with a U may settle in several states, and this is the lowest that a search found in this cell.", "The crystal comes out as a metal with its U, which suits insulators: a U favours moments, and an order of charges or orbitals that would open a gap can be missed."]}, "run_times": {"this_property": ["Our DFT code, r²SCAN+U single point with density of states (46 atoms, 105 k-points, 585-point k-mesh for the density of states, spin-polarised): 6.4 min on 16 vCPUs (AMD EPYC)."]}}